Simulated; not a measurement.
{"formula": "Sn5O6", "space_group": "P2_1/c", "property": "core-level shift in X-ray photoemission", "of": {"line": "O 1s", "reference": "IrO₂, in space group 136"}, "method": {"name": "r²SCAN without spin–orbit coupling, with a core electron taken out of one atom in a supercell of 88 atoms, and the valence electrons relaxed (ΔSCF). Our own script subtracts the reference crystal's result", "program": "VASP 6.6.1, with our DFT code and pydefect 0.10.1 for a charged supercell's images", "known_error": "In our tests on 16 lines of oxides with a gap, 11 shifts were 0.4 to 1.5 eV above the measured ones, by 1.1 on average, and the others, which were Ti's and those of the narrow-gap Bi₂O₂Se, were up to 0.8 below them."}, "notes": ["The hole leaves the supercell charged. The screening part includes a correction of +0.29 eV for its periodic images, with the electrons' permittivity of 5.6 to 6.3 that our DFT code gives in r²SCAN.", "Counted from the valence band's top, as the known error's measurements of such crystals are too, a shift tells as much of that top as of the atom's charge. Counted from the Fermi level, as most spectra are, the line would lie higher by up to that top's real distance from the conduction band. The top is r²SCAN's, whose error differs between kinds of state, so a small shift between two crystals with unlike tops may be the functional's.", "The sites of O are numbered as the structure lists them, and a value without a site is the mean over its atoms.", "A positive shift is a higher binding energy than the reference's. The initial-state part is from the level's depth in the ground state, and the screening part is positive where the hole is screened less well than in the reference. Satellites, vibrations and surfaces are left out.", "The level's depth is from the crystal's own cell, and the screening part from two runs of the supercell with the same settings, with the hole and without. There the hole's atom is a species of its own, and the others may have softer PAW files.", "The reference was calculated at its measured structure.", "The remaining notes are on the crystal's structure and ground state.", "The gap in r²SCAN+rVV10 is typically 20 to 30% too narrow, by our tests."], "values": {"binding_energy_from_the_valence_band_top_eV": 529.43, "binding_energy_shift_eV": -0.57, "initial_state_part_eV": -1.72, "screening_part_eV": 1.15, "binding_energy_from_the_valence_band_top_by_site_eV": {"O1": 529.47, "O2": 529.52, "O3": 529.31}, "binding_energy_shift_by_site_eV": {"O1": -0.53, "O2": -0.48, "O3": -0.69}, "initial_state_part_by_site_eV": {"O1": -1.81, "O2": -1.64, "O3": -1.7}, "screening_part_by_site_eV": {"O1": 1.28, "O2": 1.16, "O3": 1.01}, "counted_from": "the valence band's top", "reference_counted_from": "the Fermi level"}, "structure": {"cell": {"a": 13.536, "b": 4.845, "c": 5.771, "beta": 91.93}, "sites": [["Sn", "2a", 0, 0, 0], ["Sn", "4e", 0.1954, 0.0015, 0.345], ["Sn", "4e", 0.4009, -0.0014, 0.8217], ["O", "4e", 0.0578, 0.1981, 0.2908], ["O", "4e", 0.1386, 0.6808, 0.5363], ["O", "4e", 0.4573, 0.1853, 0.1266]], "relaxed_in": "r²SCAN+rVV10", "starting_structure": "a calculated one from the Materials Project"}, "ground_state": {"method": "r²SCAN+rVV10", "program": "our DFT code", "energy_above_hull_meV_per_atom": 38, "magnetic_order": "none"}, "run_times": {"this_property": ["Our DFT code, r²SCAN DFPT permittivity and Born charges with their ground state (22 atoms, 50 k-points, further k-points of its own for the field's response): 63 s on 16 vCPUs (AMD EPYC).", "pydefect, image-charge correction: 2 s on 4 vCPUs (AMD EPYC).", "Its runs, timed or not, include those on its reference."]}}